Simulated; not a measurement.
{"formula": "TaMo2", "space_group": "I4/mmm", "property": "Bader charges", "method": {"name": "r²SCAN, with Bader's analysis of the density", "program": "our DFT code", "known_error": "In our tests on over 100 crystals, our DFT code's and VASP's mean charges of an element differed by 0.01 e in the median, and by about 0.3 e at most, in perchlorates, where our DFT code's match a calculation with all the electrons."}, "notes": ["A Bader charge is not an oxidation state: in a salt it's usually smaller, and in an alloy it also counts how the atoms share the space.", "Our own script averages the atoms' charges, and gives any maximum of the density on a bond between two like atoms of a non-metal or metalloid to those atoms.", "Electrons between the atoms, as in an electride, count as an atom's unless the density has a maximum there.", "The values leave out spin–orbit coupling."], "values": {"mean_charges_e": {"Ta": 0.58, "Mo": -0.29}, "mean_basin_volumes_Å3": {"Ta": 15.4, "Mo": 16.8}}, "structure": {"cell": {"a": 3.188, "c": 9.633}, "sites": [["Ta", "2a", 0, 0, 0], ["Mo", "4e", 0, 0, 0.3292]], "relaxed_in": "r²SCAN", "starting_structure": "a calculated one from the Open Quantum Materials Database"}, "ground_state": {"method": "r²SCAN", "program": "our DFT code", "energy_above_hull_meV_per_atom": 0, "magnetic_order": "none"}, "run_times": {"this_property": ["Our DFT code, r²SCAN single point with Bader charges (3 atoms, 4,608 k-points): 16 s on 4 vCPUs (AMD EPYC)."]}}